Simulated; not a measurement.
{"formula": "CsSb2F11", "space_group": "P2_1/c", "property": "elastic stiffness", "method": {"name": "r²SCAN, from the stresses under strains of about 1% with the atoms relaxed, at 0 K", "program": "dft", "known_error": "In our tests of r²SCAN on semiconductors and insulators without moments, the bulk modulus was typically 6% from the measured one (167 crystals), and the shear modulus 4%, mostly too high (57)."}, "notes": ["The constants are the independent ones, in Voigt's notation, with x along a and y in the plane of a and b.", "The first three moduli are a polycrystal's, as Hill's means of Reuss's and Voigt's bounds, and they give the sound speeds and the Debye temperature. The hydrostatic bulk modulus is a single crystal's, in the limit of zero pressure. The minimum conductivity is Cahill's estimate of what vibrations alone would carry in the same solid fully disordered, at high temperature, and isn't the crystal's.", "An elastically stable crystal can still have unstable vibrations.", "The values leave out spin–orbit coupling.", "The remaining notes are on the crystal's structure and ground state.", "The gap of a halide in r²SCAN is typically 25 to 35% too narrow, by our tests."], "structure": {"cell": {"a": 7.73, "b": 14.263, "c": 9.558, "beta": 114.52}, "sites": [["Cs", "4e", 0.2358, 0.1297, 0.2248], ["Sb", "4e", 0.2223, 0.6947, 0.807], ["Sb", "4e", 0.2349, 0.0486, 0.7585], ["F", "4e", 0.0081, 0.6284, 0.8438], ["F", "4e", 0.0199, 0.7369, 0.6267], ["F", "4e", 0.0831, 0.5513, 0.1467], ["F", "4e", 0.1489, 0.0244, 0.9127], ["F", "4e", 0.1779, 0.7038, 0.4125], ["F", "4e", 0.2412, 0.5851, 0.706], ["F", "4e", 0.2871, 0.0862, 0.592], ["F", "4e", 0.3468, 0.1596, 0.8627], ["F", "4e", 0.3826, 0.6398, 0.9947], ["F", "4e", 0.4162, 0.7433, 0.2758], ["F", "4e", 0.4537, 0.5254, 0.3445]], "relaxed_in": "r²SCAN", "starting_structure": "a calculated one from the Materials Project"}, "values": {"bulk_modulus_GPa": 10.3, "shear_modulus_GPa": 5.9, "young_modulus_GPa": 14.9, "poisson_ratio": 0.26, "elastically_stable": true, "elastic_constants_GPa": {"C11": 22.9, "C12": 7.8, "C13": 6.4, "C22": 20.4, "C23": 2.2, "C33": 18.3, "C44": 2.8, "C55": 5.7, "C66": 8.8, "C15": 0.4, "C25": -0.7, "C35": 1.2, "C46": -0.7}, "density_g_per_cm3": 4.06, "hydrostatic_bulk_modulus_GPa": 10.0, "bulk_modulus_bounds_GPa": [10.0, 10.5], "shear_modulus_bounds_GPa": [5.3, 6.5], "universal_anisotropy_index": 1.1, "bulk_over_shear_modulus": 1.74, "young_moduli_along_x_y_z_GPa": [18.2, 17.6, 16.3], "linear_compressibilities_along_x_y_z_per_TPa": [18.9, 36.8, 44.0], "longitudinal_sound_speed_km_per_s": 2.11, "transverse_sound_speed_km_per_s": 1.21, "mean_sound_speed_km_per_s": 1.34, "debye_temperature_K": 155, "minimum_lattice_thermal_conductivity_W_per_m_K": 0.38}, "ground_state": {"method": "r²SCAN", "program": "dft", "energy_above_hull_meV_per_atom": 0, "magnetic_order": "none"}, "run_times": {"this_property": ["r²SCAN relaxation in a fixed cell for the elastic constants, 9 runs (56 atoms, 24 k-points): from 21 s (4 steps) to 88 s (7 steps) on 16 vCPUs, summing to 9.8 min."]}}